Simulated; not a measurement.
{"formula": "Gd2Zr2O7", "space_group": "P2_1/c", "property": "orbital make-up of the electronic states", "method": {"name": "r²SCAN, with Löwdin's projections of the states", "program": "our DFT code", "known_error": "In our tests on 61 crystals, our DFT code and VASP agreed within 0.05 eV on a centre and 1 point on a share nine times in ten, but another choice of orbitals often changes a share by 10 to 60% of itself, and typically moves a centre by 0.1 eV, or by 0.3 for an early metal's d and 0.7 for a metal's p."}, "notes": ["Our DFT code projects the states on free atoms' orbitals, made orthogonal by Löwdin's method, and our own script averages over energy, so counts and shares are approximate.", "A shell's centre is the mean energy of the middle 80% of its filled states, over all its element's atoms, and its marks are the means around their 10% and 90% points. Its count includes its share of the bonds, so a formally empty shell has one too.", "What a shell has below the lowest energy that is counted, as in the 2s bands of N, O and F, is left out, so its count can be short.", "r²SCAN puts Gd's filled 4f states about 3 eV too high, and its empty ones too low.", "Energies are from the valence-band top, and states are counted down to −12 eV. A shell may have gaps between its marks, so its centre is a mean and needn't be a level. Weight in a distant band can pull a mark far out, and the centre too.", "The shares of the highest filled and the lowest empty state are means over any states that are degenerate with them. Those within 0.3 eV can differ, since a flatter band nearby can outweigh that state.", "The rest of the states lies in shells that aren't named, such as most elements' outer s, or in no orbital, as between the atoms. Most metals' empty p shells aren't projected on, so their neighbours' counts and shares take in part of that weight.", "The d shell of Gd is wide enough to take in part of the neighbours' states, so its weight in the filled states can be too high.", "These states are calculated without spin–orbit coupling, which would split Gd 4f.", "The remaining notes are on the crystal's structure and ground state.", "The gap in r²SCAN is typically 20 to 30% too narrow, by our tests.", "r²SCAN can choose the wrong magnetic order, or give one to a crystal that really has none."], "caution": "The crystal's structure or ground state is in some doubt; see the notes after the results.", "structure": {"cell": {"a": 7.233, "b": 6.78, "c": 12.784, "beta": 105.23}, "sites": [["Gd", "4e", 0.0299, 0.0926, 0.3591], ["Gd", "4e", 0.1795, 0.1379, 0.1111], ["Zr", "4e", 0.3071, 0.5889, 0.3884], ["Zr", "4e", 0.4414, 0.6083, 0.1066], ["O", "4e", 0.0655, 0.7366, 0.8287], ["O", "4e", 0.0873, 0.0853, 0.9212], ["O", "4e", 0.1812, 0.052, 0.5425], ["O", "4e", 0.2975, 0.1403, 0.2951], ["O", "4e", 0.3106, 0.596, 0.232], ["O", "4e", 0.4088, 0.5797, 0.5759], ["O", "4e", 0.453, 0.6592, 0.9394]], "relaxed_in": "r²SCAN", "starting_structure": "a calculated one from the Alexandria database"}, "values": {"filled_shells": {"Gd 5d": {"electrons_per_atom": 1.2, "centre_eV": -2.37, "lower_mark_eV": -3.6, "upper_mark_eV": -0.8}, "Gd 4f": {"electrons_per_atom": 7.1, "centre_eV": -2.11, "lower_mark_eV": -2.5, "upper_mark_eV": -1.4}, "Zr 4d": {"electrons_per_atom": 1.8, "centre_eV": -3.01, "lower_mark_eV": -4.0, "upper_mark_eV": -1.3}, "O 2p": {"electrons_per_atom": 4.9, "centre_eV": -1.91, "lower_mark_eV": -3.6, "upper_mark_eV": -0.4}}, "shares_within_0.3_eV_of_the_valence_band_top_percent": {"O 2p": 88, "Gd 4f": 5, "Zr 4d": 2, "Gd 5d": 2, "the rest": 2}, "shares_within_0.3_eV_of_the_conduction_band_bottom_percent": {"Zr 4d": 55, "Gd 4f": 17, "Gd 5d": 13, "O 2p": 9, "the rest": 6}, "shares_of_the_highest_filled_state_percent": {"O 2p": 89, "Gd 4f": 5, "Zr 4d": 2, "Gd 5d": 2, "the rest": 2}, "shares_of_the_lowest_empty_state_percent": {"Zr 4d": 61, "Gd 5d": 13, "Gd 4f": 12, "O 2p": 9, "the rest": 6}}, "ground_state": {"method": "r²SCAN", "program": "our DFT code", "energy_above_hull_meV_per_atom": 98, "magnetic_order": "ferrimagnetic", "kind_of_order_is_decided_in_this_method": false}, "notes_on_the_results": {"notes": ["The remaining notes are on the crystal's structure and ground state.", "Another structure of this formula, one from the Materials Project in space group Fd-3m, lies 79 meV per atom below the crystal.", "The magnetic order is undecided, since the lowest states are too close to rank with confidence. Its opposed Gd moments are equal, as in an antiferromagnet, and it counts as ferrimagnetic only because no symmetry relates their sites."]}, "run_times": {"this_property": ["Our DFT code, r²SCAN single point with density of states (44 atoms, 48 k-points, 320-point k-mesh for the density of states, spin-polarised): 13 min on 16 vCPUs (AMD EPYC)."]}}